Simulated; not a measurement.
{"formula": "Ca8AsP3Br4", "space_group": "R-3m", "property": "electric field gradients and quadrupole couplings", "method": {"name": "r²SCAN+rVV10", "program": "dft", "known_error": "In our tests on 74 crystals, 83 quadrupole couplings of various elements lay typically 10% from the measured ones, and within 25% four times in five, though small ones can be far off."}, "notes": ["The gradients are for atoms at rest. Vzz is the tensor's principal value of largest size. A coupling is the size of eQVzz/h, for the isotope's tabulated quadrupole moment Q (Stone, IAEA, INDC(NDS)-0833, 2021). A site's number counts its element's sites in the structure's order.", "The remaining notes are on the crystal's structure and ground state.", "The gap in r²SCAN+rVV10 is typically 20 to 30% too narrow, by our tests."], "structure": {"cell": {"a": 8.455, "c": 20.892}, "sites": [["Ca", "6c", 0, 0, 0.2648], ["Ca", "18h", 0.1648, 0.8352, 0.5977], ["As", "3a", 0, 0, 0], ["P", "9e", 0.5, 0, 0], ["Br", "3b", 0, 0, 0.5], ["Br", "9d", 0.5, 0, 0.5]], "relaxed_in": "r²SCAN+rVV10", "starting_structure": "a calculated one from the Alexandria database"}, "values": {"sites": {"Ca1": {"Vzz_1e21_V_per_m2": 1.86, "asymmetry": 0.0, "isotope": "43Ca", "quadrupole_coupling_size_MHz": 1.84, "highest_NQR_line_MHz": 0.393}, "Ca2": {"Vzz_1e21_V_per_m2": 1.86, "asymmetry": 0.08, "isotope": "43Ca", "quadrupole_coupling_size_MHz": 1.83, "highest_NQR_line_MHz": 0.393}, "As": {"Vzz_1e21_V_per_m2": 3.7, "asymmetry": 0.0, "isotope": "75As", "quadrupole_coupling_size_MHz": 27.8, "highest_NQR_line_MHz": 13.9}, "P": {"Vzz_1e21_V_per_m2": 1.59, "asymmetry": 0.21}, "Br1": {"Vzz_1e21_V_per_m2": -1.54, "asymmetry": 0.0, "Vzz_axis": "along c", "isotope": "79Br", "quadrupole_coupling_size_MHz": 11.5, "highest_NQR_line_MHz": 5.76}, "Br2": {"Vzz_1e21_V_per_m2": -2.29, "asymmetry": 0.38, "Vzz_axis": "at 47° to its shortest bond (to Ca)", "isotope": "79Br", "quadrupole_coupling_size_MHz": 17.1, "highest_NQR_line_MHz": 8.76}}}, "ground_state": {"method": "r²SCAN+rVV10", "program": "dft", "energy_above_hull_meV_per_atom": 4, "magnetic_order": "none"}, "notes_on_the_results": {"notes": ["By Löwdin's projections, Br1's p orbital along the axis of Vzz holds 1.82 electrons, and the two across it 1.83 each on average; Br2's p orbital along the axis of Vzz holds 1.82 electrons, and the two across it 1.84 each on average. These counts move charge from anions to cations, so they compare only between sites with like neighbours, and to about 0.03 electron. In our tests an imbalance of under 0.2 electron followed the gradient poorly."]}, "run_times": {"this_property": ["r²SCAN+rVV10 single point with electric field gradients (16 atoms, 98 k-points): 34 s on 4 vCPUs (Intel Xeon).", "r²SCAN+rVV10 single point (16 atoms, 98 k-points): 69 s on 4 vCPUs (Intel Xeon).", "Together these used 6.9 vCPU-minutes."]}}